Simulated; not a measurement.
{"formula": "ZnNiF4", "space_group": "P-1", "property": "effective masses", "method": {"name": "r²SCAN+U without spin–orbit coupling or phonons, as the bare bands' conductivity masses, averaged over each edge's carriers at 300 K", "program": "The DFT code and BoltzTraP2 26.3.1"}, "notes": ["A carrier's mass is the harmonic mean over directions.", "The distance to the next band is the least at one k-point, among the states within 0.1 eV of the edge.", "The moments are held in their order, which a real crystal may have lost at 300 K. Another order, even of nearly the same energy, can halve or double a heavy mass.", "Values are capped at 50 mₑ. A heavier mass is only rough, and the interpolation's noise can make it far too light.", "These masses can depend strongly on the U, and with the same U two codes differed by a quarter in one of our tests. Real carriers in such a crystal may hop as small polarons, which are left out.", "The remaining notes are on the crystal's structure and ground state.", "In our tests on five chlorides and bromides, the gap in r²SCAN with a U was up to 1.5 eV too narrow. We have tested no fluoride, whose gap may be several eV too narrow.", "r²SCAN+U can choose the wrong magnetic order, or give one to a crystal that really has none."], "caution": "Some of these results are doubtful; see the notes after them.", "values": {"electron_mass_mₑ": 0.7, "electron_masses_by_direction_mₑ": {"at 14° from [111]": 0.65, "at 22° from the normal to the ab plane": 0.67, "at 22° from [1−10]": 0.78}, "electron_density_of_states_mass_mₑ": 0.64, "effective_density_of_conduction_states_at_300_K_per_cm3": 1.3e+19, "distance_to_the_next_conduction_band_of_its_spin_eV": 0.24, "hole_mass_mₑ": 7.1, "hole_masses_by_direction_mₑ": {"at 25° from [101]": 3.5, "at 12° from [1−1−1]": 8.1, "at 23° from [11−1]": "over 50"}, "hole_density_of_states_mass_mₑ": 12, "effective_density_of_valence_states_at_300_K_per_cm3": 1e+21, "distance_to_the_next_valence_band_of_its_spin_eV": 0.01}, "structure": {"cell": {"a": 4.914, "b": 5.459, "c": 5.611, "alpha": 71.86, "beta": 71.67, "gamma": 90.05}, "sites": [["Zn", "2i", 0.2469, 0.682, 0.5204], ["Ni", "1a", 0, 0, 0], ["Ni", "1e", 0.5, 0.5, 0], ["F", "2i", 0.1754, 0.4412, 0.3162], ["F", "2i", 0.1882, 0.9725, 0.2565], ["F", "2i", 0.2881, 0.786, 0.8165], ["F", "2i", 0.331, 0.3274, 0.7678]], "relaxed_in": "r²SCAN+U (U = 2.4 eV on Ni)", "starting_structure": "a calculated one from the Alexandria database"}, "ground_state": {"method": "r²SCAN+U", "program": "dft", "energy_above_hull_meV_per_atom": 93, "magnetic_order": "antiferromagnetic"}, "notes_on_the_results": {"notes": ["Holes: 3.50 mₑ at 25° from [101], 8.12 at 12° from [1−1−1] and 66 at 23° from [11−1], with a harmonic mean of 7.07. Their density-of-states mass, with all bands and valleys, is 12.0 mₑ. At the edge's own wavevector, the next band of its spin lies 0.15 eV lower. Among the states within 0.1 eV of the edge, that vertical distance falls to about 0.01 eV.", "The magnetic cell is twice as large as the crystal's primitive cell. That folds the bands, so the next band can be the same one, brought from another wavevector."], "on_the_method": {"known_error": "We have no test on magnets or on bands as narrow as its holes', whose masses depend strongly on the functional and the U, and whose real carriers often hop as small polarons."}}, "run_times": {"this_property": ["r²SCAN+U single point with band energies, 8 runs (24 atoms, 144 k-points, spin-polarised): from 22 s (bands at 1 k-point) to 75 s (bands at 302 k-points) on 16 vCPUs (AMD EPYC), summing to 7.2 min.", "BoltzTraP2, band interpolation and Boltzmann transport (24 atoms, 14 bands, 596 irreducible k-points): 13 s on 4 vCPUs (AMD EPYC).", "Together these used 1.9 vCPU-hours."]}}